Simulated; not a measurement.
{"formula": "MoMnSi", "space_group": "P-62m", "property": "magnetocrystalline anisotropy and orbital moments", "method": {"name": "r²SCAN with spin–orbit coupling, in the projected form, by second variation, summed by tetrahedra, without the spins' canting", "program": "dft", "known_error": "On 20 ferromagnetic metals in our tests, given their measured structures and orders, it had the measured easy direction for 16 and the anisotropy constant within a factor of two for 10, but another order can reverse its sign. r²SCAN has no unique form for spins that can tilt. On 60 random magnets with small cells, in the DFT code but with smearing, older PAW data and coarser k-meshes, the spin–orbit part in its multicollinear form, which we trust less, differed from the projected form's by a median of 21%, and had the other sign for 6."}, "notes": ["The anisotropy field is 2K/M, the magnetic hardness is √(K/μ₀M²), and the bound on the energy product is for a coercivity as large as that field.", "The anisotropy is for 0 K, and includes the dipolar energy. We haven't tested the orbital moments against measurements.", "An element's sites are numbered as they come in the structure.", "The remaining notes are on the crystal's structure and ground state.", "r²SCAN can give a metal moments that are too large, or that the real one lacks, and can choose the wrong order.", "r²SCAN's large moments on Mn made several metals' volumes over 5% too large in our tests."], "caution": "The crystal's structure or ground state is in some doubt; see the notes after the results.", "structure": {"cell": {"a": 6.405, "c": 3.423}, "sites": [["Mo", "3f", 0.4083, 0, 0], ["Mn", "3g", 0.7475, 0, 0.5], ["Si", "1a", 0, 0, 0], ["Si", "2d", "1/3", "2/3", 0.5]], "relaxed_in": "r²SCAN", "starting_structure": "a calculated one from the Alexandria database"}, "values": {"anisotropy_constant_MJ_per_m3": 0.74, "anisotropy_energy_meV_per_magnetic_atom": 0.19, "easy_axis": "c", "hard_axis": "b", "direction_is_clear_of_the_k_point_error": true, "anisotropy_field_T": 6.7, "magnetic_hardness_parameter": 3.48, "bound_on_the_energy_product_kJ_per_m3": 15, "spin_magnetisation_T": 0.28, "orbital_moments_μB": {"spins along c": {"Mo": 0.003, "Mn": 0.038}, "spins along [210]": {"Mo": 0.002, "Mn": 0.032}}}, "ground_state": {"method": "r²SCAN", "program": "dft", "energy_above_hull_meV_per_atom": 0, "magnetic_order": "ferrimagnetic"}, "notes_on_the_results": {"notes": ["In the calculated order, spins are opposed in 2/3 of the Mn–Mn pairs at 2.80 Å and in none at 3.42 Å. The real crystal's pattern can be another.", "Spin–orbit coupling is added to the collinear state by second variation. In r²SCAN the spin moments within atomic spheres are Mo 0.11 and −0.02; Mn 2.89 and −3.03; Si1 −0.04 μB.", "The easiest direction is c. Spins along [210] cost 0.188 meV per magnetic atom more, and along b, the hardest, 0.340. The barrier between the first two is K = 0.74 MJ/m³, to within about 0.04 from the k-points and how they are summed. The order has less symmetry than the crystal, and these directions are for one of its domains.", "In meV per magnetic atom, the energy along [210] less that along c is made of +0.159 from spin–orbit coupling in second variation with smearing, +0.010 from removing the smearing and +0.020 from the dipolar fields between the atoms (without a sample's shape). Half the change in each element's spin–orbit energy is Mo +0.164, Mn −0.008, Si +0.003. That splits what two elements cause together equally between them, and would add up to the first part if second order were exact.", "Orbital moments are means over a site's atoms, projected on orthogonalised (Löwdin) atomic orbitals, in second variation, and positive where parallel to the atom's spin.", "The dipolar part is summed over the spin density of the run without spin–orbit coupling. It leaves out each atom's field on itself, taking an atom to be all the points that lie nearest to it.", "In its projected form, r²SCAN sees the spin density only along the direction that is being tested, so a tilt of the spins away from that direction has no exchange field. Symmetry lets the spins cant when they lie along some of these directions. The projected form leaves out the energy of that canting, which can exceed the whole anisotropy, and reverse its sign.", "The finest k-mesh has 8,748 points. The directions' energies are summed on it by tetrahedra, which have no smearing but converge more slowly with the k-mesh. The density, the spin and orbital moments and the elements' shares have a Gaussian smearing of 0.1 eV. The PAW data and the cutoff, of 528 eV, are the defaults of the DFT code.", "The remaining notes are on the crystal's structure and ground state.", "A non-collinear magnetic order, of which none was calculated, is likely to be lower.", "In its magnetic order, a distortion strains the crystal by up to 0.3% and shifts atoms by up to 0.02 Å, which is averaged out in the structure that is given."]}, "run_times": {"this_property": ["r²SCAN single point (9 atoms, 324 k-points, spin-polarised): 24 s on 4 vCPUs (Intel Xeon).", "NumPy and SciPy, dipolar sum over the spin density: 4 s on 4 vCPUs (Intel Xeon).", "r²SCAN single point with force-theorem magnetic anisotropy, continued from the converged state, 2 runs (9 atoms, 324 k-points, spin-polarised): 3.6 min (2,592-point k-mesh for the non-self-consistent bands) and 14 min (8,748-point k-mesh for the non-self-consistent bands) on 4 vCPUs (Intel Xeon).", "Together these used 73 vCPU-minutes."]}}